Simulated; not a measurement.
{"formula": "SiSe2", "space_group": "Ibam", "property": "relaxed structure and ground state", "method": {"name": "optB86b-vdW", "program": "VASP 6.6.1", "in_general": "The crystal is relaxed with density functional theory in VASP, a plane-wave PAW code, using optB86b-vdW, a nonlocal van der Waals functional, with spin. DFT starts from a learned potential's guess (PET-MAD or PET-OMat) where that lies near the starting structure, and from the starting structure too where the guess goes far. A few collinear magnetic orders are tried wherever a moment survives, and the relaxation keeps the starting symmetry unless such an order lowers it. All this is at 0 K, for perfectly ordered crystals, without zero-point energy, spin–orbit coupling or a Hubbard U. VASP gives the energies, forces and stresses, and our own optimiser moves the atoms and the cell, with the stress corrected for the finite cutoff."}, "structure": {"cell": {"a": 5.969, "b": 9.457, "c": 5.891}, "sites": [["Si", "4a", 0, 0, 0.25], ["Se", "8j", 0.22, 0.1263, 0]], "relaxed_in": "optB86b-vdW", "starting_structure": "a measured one from the Crystallography Open Database", "before_relaxation": {"space_group": "Ibam", "cell": {"a": 5.998, "b": 9.669, "c": 5.851}, "sites": [["Si", "4a", 0, 0, 0.25], ["Se", "8j", 0.2116, 0.1234, 0]]}}, "values": {"volume_Å3_per_atom": 27.71, "density_g_per_cm3": 3.72, "formation_energy_eV_per_atom": -0.377, "band_gap_eV": 1.47, "least_direct_gap_eV": 1.71, "magnetic_order": "none"}, "measured": ["Measured at an unlisted temperature: a = 5.998 Å, b = 9.669 Å and c = 5.851 Å (Peters and Krebs, Acta Crystallographica B 38, 1270, 1982; COD 2107125). The relaxed volume is 2.0% smaller. In the measured cell, the relaxed fractional coordinates put every atom within 0.06 Å of its measured place."], "notes_on_the_results": {"notes": ["Relaxed SiSe₂: space group Ibam, 6 atoms in the primitive cell, 27.71 Å³ per atom, 3.72 g/cm³", "Neighbours: Si has 4 Se at 2.31 Å [SiSe₄ tetrahedron, angles 101 to 118°]. Se has 2 Si at 2.31 Å (79° apart). The shortest Si–Si distance is 2.95 Å.", "The strongest bonds, judged by their lengths, form chains, and the shortest contact between those is Se–Se at 3.78 Å.", "Formation energy: −0.377 eV per atom, from Si (space group Fd-3m) and trigonal Se (space group P3_121).", "Magnetism: no moments survive from a start with parallel spins.", "Band gap (optB86b-vdW): 1.47 eV, indirect, from a point near k = (0.6, 0, 0) to the zone-boundary point k = (0, 1, 0). The least direct gap is 1.71 eV, at the zone-boundary point k = (0, 1, 0). Here k is in the reciprocal axes of the conventional cell."]}, "run_times": {"this_calculation": ["VASP, optB86b-vdW single point (6 atoms, 3×3×3 k-mesh, spin-polarised, light settings): 29 s on 16 vCPUs (AMD EPYC).", "The learned potential PET-OMat, finite-difference Hessian to precondition DFT's relaxation, 3 runs (6 atoms): 8 to 9 s each on 4 vCPUs (AMD EPYC), summing to 26 s.", "VASP, optB86b-vdW relaxation, 3 runs (6 atoms): from 69 s (5×5×5 k-mesh, 3 steps) to 1.7 min (3×3×3 k-mesh, 6 steps) on 16 vCPUs (Intel Xeon), summing to 4.0 min.", "VASP, optB86b-vdW single point with band energies (6 atoms, 72 k-points, bands at 89 k-points): 40 s on 16 vCPUs (Intel Xeon).", "Together these used 85 vCPU-minutes."]}}